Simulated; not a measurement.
{"formula": "HfB2O5", "space_group": "P2_1/c", "property": "Seebeck coefficient against doping and temperature", "of": {"carriers": "holes"}, "method": {"name": "Boltzmann equation at a constant relaxation time, on r²SCAN's bands with spin–orbit coupling", "program": "The DFT code and BoltzTraP2 26.3.1", "known_error": "In our only tests with gaps over 1 eV in r²SCAN, on three oxides and TiCoSb, whose gaps reach 2.2 eV, it fell short of all 14 measured coefficients, typically by a third. Our checks add no k-points between the lines that a note describes, so a value can occasionally be off by several times what they show, above all where many bands cross near an edge, as in a supercell."}, "notes": ["Each mass is that of one parabolic band with as many holes and the same conductivity or Seebeck coefficient.", "The values without an axis are for grains of all orientations side by side. In so low a symmetry the axes are the conductivity's principal ones, which are found anew at each doping and temperature.", "While one sign of carrier conducts, the coefficient depends on how the relaxation time changes with energy, and not on its length. The second set of values has scattering in proportion to the density of states, which in doped crystals missed measurements by more, nearly always falling short, and sometimes had the wrong sign.", "Doping only moves the Fermi level in the static crystal's bands, which is crude at 10²¹ per cm³. Phonon drag and polarons are left out, and whether the crystal can be so doped or so heated isn't calculated.", "The remaining notes are on the crystal's structure and ground state.", "The gap in r²SCAN is typically 20 to 30% too narrow, by our tests."], "caution": "Some of these results are doubtful; see the notes after them.", "values": {"net_doping_per_cm3": [1e+18, 1e+19, 1e+20, 1e+21], "seebeck_coefficient_microvolt_per_K": {"300 K": [735, 537, 342, 167], "600 K": [826, 628, 430, 235], "900 K": [865, 667, 469, 272]}, "seebeck_coefficient_with_scattering_by_density_of_states_microvolt_per_K": {"300 K": [647, 449, 253, 79], "600 K": [758, 560, 362, 173], "900 K": [822, 624, 426, 233]}, "seebeck_coefficient_by_axis_microvolt_per_K": {"best conducting": {"300 K": [694, 496, 301, 125], "600 K": [787, 588, 391, 207], "900 K": [890, 692, 493, 294]}, "second": {"300 K": [769, 571, 375, 187], "600 K": [863, 665, 467, 269], "900 K": [863, 665, 467, 274]}, "third": {"300 K": [794, 596, 400, 212], "600 K": [835, 637, 438, 230], "900 K": [837, 639, 440, 238]}}, "conductivity_over_relaxation_time_1e18_per_ohm_m_s": {"300 K": [0.0062, 0.062, 0.61, 5.3], "600 K": [0.0038, 0.038, 0.38, 3.5], "900 K": [0.0028, 0.028, 0.28, 2.6]}, "conductivity_over_relaxation_time_by_axis_1e18_per_ohm_m_s": {"best conducting": {"300 K": [0.0097, 0.097, 0.93, 6.8], "600 K": [0.0043, 0.043, 0.42, 3.7], "900 K": [0.0031, 0.031, 0.31, 3.0]}, "second": {"300 K": [0.0048, 0.048, 0.48, 4.7], "600 K": [0.0036, 0.036, 0.36, 3.6], "900 K": [0.0028, 0.028, 0.28, 2.6]}, "third": {"300 K": [0.004, 0.04, 0.41, 4.3], "600 K": [0.0035, 0.035, 0.35, 3.2], "900 K": [0.0025, 0.025, 0.24, 2.2]}}, "fermi_level_below_the_valence_band_top_eV": {"300 K": [-0.15, -0.09, -0.03, 0.04], "600 K": [-0.38, -0.26, -0.14, -0.02], "900 K": [-0.63, -0.45, -0.27, -0.09]}, "conductivity_mass_in_electron_masses": {"300 K": [4.6, 4.6, 4.7, 5.3], "600 K": [7.4, 7.4, 7.5, 8.1], "900 K": [10, 10, 10, 11]}, "seebeck_mass_in_electron_masses": {"300 K": [6.5, 6.5, 6.6, 7.2], "600 K": [6.6, 6.6, 6.6, 6.5], "900 K": [5.9, 5.9, 5.9, 5.8]}, "highest_power_factor_over_relaxation_time_1e10_W_per_m_K2_s": {"300 K": 15, "600 K": 19, "900 K": 19}, "doping_at_that_power_factor_per_cm3": {"300 K": 1e+21, "600 K": 1e+21, "900 K": 1e+21}, "seebeck_coefficient_at_that_power_factor_microvolt_per_K": {"300 K": 167, "600 K": 235, "900 K": 272}, "gap_of_these_bands_eV": 5.0}, "structure": {"cell": {"a": 4.384, "b": 6.906, "c": 8.97, "beta": 90.72}, "sites": [["Hf", "4e", 0.0012, 0.1123, 0.1707], ["B", "4e", 0.4643, 0.0869, 0.6664], ["B", "4e", 0.4727, 0.7293, 0.5764], ["O", "4e", 0.2132, 0.5903, 0.8206], ["O", "4e", 0.2315, 0.5971, 0.532], ["O", "4e", 0.3051, 0.1551, 0.8082], ["O", "4e", 0.3294, 0.6047, 0.1503], ["O", "4e", 0.3471, 0.2217, 0.5547]], "relaxed_in": "r²SCAN", "starting_structure": "a calculated one from the Materials Project"}, "ground_state": {"method": "r²SCAN", "program": "dft", "energy_above_hull_meV_per_atom": 0, "magnetic_order": "none"}, "notes_on_the_results": {"notes": ["The bands have a gap of 5.00 eV, against a gap of 5.01 eV without spin–orbit coupling.", "Within 0.3 eV of their top, the valence bands have maxima at the zone-boundary point k = (0.5, 0, 0) (one valley), at the zone-boundary point k = (0, 0.5, 0.5) (one valley, shared by 2 bands, 0.06 eV lower), at the zone-boundary point k = (0.5, 0.5, −0.5) (one valley, shared by 2 bands, 0.14 eV lower) and at a point near k = (0.31, 0, −0.12) (2 valleys, 0.25 eV lower). Here k is in the reciprocal axes of the conventional cell. Valleys with a barrier of under 15 meV between them count as one. Where two bands cross, the interpolation can make the crossing look like a valley.", "The sums count the calculated bands' states within 1.2 eV of the band edges, with BoltzTraP2's limit on the Fermi function's argument (fd._FD_XMAX) set to 60. For the second set, our script finds the mean squared velocity at each energy in bins of 0.005 meV, on up to eight randomly shifted k-meshes.", "BoltzTraP2 interpolated the bands from 610 k-points that symmetry leaves distinct, and misses further points near the edges by about 1 meV. The crystal's lattice planes lie up to 9.0 Å apart, so each k-point near a band edge was put on a line of 12 across the zone, at right angles to those planes. As a check, the sums were repeated with lines of half as many, and with a Fourier series that is smoother from one line to the next, each time with other random shifts. That changes the given tables of Seebeck coefficients and conductivities by 2% or less, with a coefficient's size taken as at least 86 μV/K and at most 500.", "The highest power factor is sought among the dopings of 10¹⁷ to 10²¹ per cm³ that give the coefficient the carriers' own sign, and leave the Fermi level within 0.5 eV of the gap. At 300, 600 and 900 K it is still rising at one of those limits."]}, "run_times": {"this_property": ["r²SCAN+SOC single point with band energies, 3 runs (32 atoms, 36 k-points): from 48 s (bands at 48 k-points) to 56 s (bands at 84 k-points) on 16 vCPUs (AMD EPYC), summing to 2.7 min.", "r²SCAN+SOC single point with band energies, 3 runs (32 atoms, 36 k-points): from 79 s (bands at 147 k-points) to 3.8 min (bands at 146 k-points) on 16 vCPUs (Intel Xeon), summing to 7.6 min.", "BoltzTraP2, band interpolation and Boltzmann transport, 3 runs (32 atoms, 17 bands): from 37 s (310 irreducible k-points) to 43 s (610 irreducible k-points) on 4 vCPUs (AMD EPYC), summing to 1.9 min.", "BoltzTraP2, band interpolation and search for valleys (32 atoms, 17 bands, 176 irreducible k-points): 2 s on 4 vCPUs (AMD EPYC).", "Together these used 2.9 vCPU-hours."]}}